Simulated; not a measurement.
{"formula": "AuSi", "space_group": "C2/m", "property": "optical response and colour of a metal", "method": {"name": "r²SCAN", "program": "dft", "known_error": "In our tests on 21 metals, its reflectance near 633 nm missed the measured one by 4 percentage points in the median, but by 19 to 28 in copper, TiN and AuAl₂, and in an earlier test by 38 in VN."}, "notes": ["The spectrum is that of independent particles, without local fields or spin–orbit coupling. The free electrons' damping isn't calculated, but taken as 0.1 eV. The transitions between bands are smeared by 0.1 eV, and their lifetimes, which would smooth peaks and dips, are left out.", "A reflectance is a flat surface's at normal incidence, and the colour is that of its mirror reflection in daylight. They and ε are means over polarisations. The film is free-standing and has that mean ε, and the sunlight is AM1.5G. The sphere is far smaller than the wavelength, and a value for a range is a mean over photon energy.", "r²SCAN puts the filled d bands of Au too high, so any transitions from them begin too low, in a true metal by some tenths of an eV.", "The lowest plasmon is taken as the first energy at which ε₁ rises through zero with an ε₂ under 2, or under 5 if that zero is sharp. The strongest peak of energy loss can lie far higher. Over 8 eV ε₁ often grazes zero, so the plasmon can be many eV wide, and another zero could have counted. Its energy hasn't been tested against measurement."], "caution": "The crystal's structure or ground state is in some doubt; see the notes after the results.", "structure": {"cell": {"a": 5.242, "b": 8.757, "c": 3.855, "beta": 120.46}, "sites": [["Au", "4g", 0, 0.2089, 0], ["Si", "4i", 0.3501, 0, 0.1482]], "relaxed_in": "r²SCAN", "starting_structure": "a calculated one from the Alexandria database"}, "values": {"unscreened_plasma_energy_of_free_electrons_eV": 4.59, "least_unscreened_plasma_energy_over_polarisations_eV": 3.17, "polarisation_of_plasmon_and_onset": "in the direction in which the crystal conducts best", "lowest_plasmon_eV": 15.7, "interband_onset_eV": null, "reflectance_percent": {"450 nm": 50, "550 nm": 48, "633 nm": 45, "650 nm": 45}, "permittivity_at_633_nm": {"ε1": 9.7, "ε2": 16}, "interband_ε2": {"0.5 eV": 8.5, "0.75 eV": 16, "1 eV": 16, "1.25 eV": 14, "1.5 eV": 13, "2 eV": 17, "3 eV": 21, "5 eV": 8.0}, "colour_CIELAB": {"L*": 75, "a*": -1, "b*": -2, "C*": 2}, "sunlight_absorbed_by_an_opaque_piece_percent": 52, "daylight_through_a_10_nm_film_percent": 25, "width_of_hyperbolic_range_eV": 0.0, "absorption_of_a_small_sphere_in_water_um2_per_um3": {"400 to 700 nm": 7.8, "700 to 1350 nm": 4.5}, "mean_interband_ε2_from_800_to_2500_nm": 14}, "ground_state": {"method": "r²SCAN", "program": "dft", "energy_above_hull_meV_per_atom": 27, "magnetic_order": "none"}, "notes_on_the_results": {"notes": ["The free electrons' plasma energy is 4.59 eV (5.8 along b, 4.4 at 4° from a and 3.2 nearly perpendicular to the ab plane). The plasmon is given for light polarised in the direction in which the crystal conducts best. That polarisation's ε₁ first rises through zero at 1.73 eV, but with an ε₂ of 27 that is too damped to count as a plasmon. The lowest zero that is sharp, or has little loss, is the plasmon at 15.70 eV.", "Up to 8 eV, the mean ε₂ of the transitions between bands has local peaks of 17 at 0.8 eV and 21 at 3.1 eV. For light polarised in the direction in which the crystal conducts best, the ε₂ of the transitions between bands is already over 1 at 0.3 eV, the lowest energy that is looked at, so no onset is given. A clear window, in which it stays under 1 just above the plasmon, is looked for only where the plasmon lies under 5 eV.", "At 633 nm, by axis, ε is 1.7 + 28i along b, 11 + 3.2i perpendicular to the ab plane and 16 + 19i along a. Depending on the polarisation, the reflectance runs from 30 to 58%, a contrast of 27 points by the unrounded values.", "Between 0.5 and 5 eV, a small sphere of it in water absorbs with its most prominent peak at 0.85 eV, where its cross-section for each volume is 12 μm² per μm³ and ε is −2.6 + 3.4i for the polarisation that absorbs most. By 5 eV that cross-section has risen further, to 66. The sphere's plasmon needs ε₁ near −3.5 and a small ε₂.", "From 2.10 eV to 4.01 eV, ε₁ is negative for one polarisation and positive for another, and that is the widest of several such stretches. But to count as hyperbolic it has to be larger in size than ε₂ in both, and no such range is 0.05 eV wide. Within that stretch it comes nearest at 3.39 eV, where ε is −8.4 + 15i along b and 9.6 + 18i nearly perpendicular to the ab plane.", "The remaining notes are on the crystal's structure and ground state.", "Another structure of this formula, one from OQMD in space group Cmcm, lies 26 meV per atom below the crystal."]}, "run_times": {"this_property": ["r²SCAN single point with independent-particle optics (4 atoms, 780 k-points, 47 bands, k·p interpolation between the k-points): 49 s on 4 vCPUs (AMD EPYC)."]}}